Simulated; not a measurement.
{"formula": "Lu7Ni2Te2", "space_group": "Imm2", "property": "magnetic moments under pressure", "method": {"name": "r²SCAN, from cells of slightly less and more volume with the shape and atoms relaxed, at 0 K", "program": "dft", "known_error": "In our tests of r²SCAN on three strongly magnetic metals, the net moment's fall with pressure was within 12% of the measured one in two of them, but three times too small in YFe₂, and in 29 crystals whose d ln m/d ln V was 1 or more, another meta-GGA found no magnetic order in half, and typically differed by a factor of two in the rest."}, "notes": ["The values leave out spin–orbit coupling."], "caution": "The crystal's structure or ground state is in some doubt; see the notes after the results.", "values": {"log_moment_slope_with_log_volume": 9.62, "hydrostatic_bulk_modulus_GPa": 68.6}, "structure": {"cell": {"a": 3.793, "b": 15.053, "c": 9.382}, "sites": [["Lu", "2a", 0, 0, 0], ["Lu", "4d", 0, 0.1349, 0.4164], ["Lu", "4d", 0, 0.3139, 0.6215], ["Lu", "4d", 0, 0.3543, 0.2725], ["Ni", "4d", 0, 0.2363, 0.9307], ["Te", "2a", 0, 0, 0.6604], ["Te", "2b", 0, 0.5, 0.7645]], "relaxed_in": "r²SCAN", "starting_structure": "a measured one from the Crystallography Open Database"}, "ground_state": {"method": "r²SCAN", "program": "dft", "energy_above_hull_meV_per_atom": 0, "magnetic_order": "ferromagnetic", "kind_of_order_is_decided_in_this_method": false}, "notes_on_the_results": {"notes": ["With 2% less and more volume (steps of 0.02 in ln V), and the shape and atoms relaxed, in the same magnetic order, the pressure changes by +1.43 and −1.31 GPa, which is a bulk modulus of 68.6 GPa. Each 1% of volume changes a by 0.29%, b by 0.27% and c by 0.44%.", "The integral of the spin density's size, which is 0.06 μB per atom, changes by −18.49% when squeezed and by +20.00% when stretched, so d ln m/d ln V is 9.62. The net moment changes by −0.095 and +0.106 μB per formula unit.", "The remaining notes are on the crystal's structure and ground state.", "The magnetic order is undecided, since the lowest states are too close to rank with confidence. DFT often gives a metal weak moments that the real one lacks, so this one's may not be real."]}, "run_times": {"this_property": ["r²SCAN relaxation in a fixed cell, 8 runs (11 atoms, 320 k-points, spin-polarised): from 68 s (2 steps) to 6.1 min (4 steps) on 16 vCPUs, summing to 29 min."]}}